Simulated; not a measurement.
{"formula": "Ca3Pt4Si4", "space_group": "Immm", "property": "relaxed structure and formation energy", "method": {"name": "r²SCAN", "program": "our DFT code", "known_error": "On alloys and other crystals with few anions or none in our tests, it missed measured formation enthalpies by 0.05 eV per atom and volumes by 1.5% on average. Its competing phases and elements may have used any of our builds. Put on one zero, their energies agreed within 0.13 meV per atom in nine of ten, but about one magnetic run in fifty ended in another state."}, "notes": ["A learned potential took the relaxation's first steps, and DFT finished it. No distortion of lower symmetry was looked for, except any that an order of spins or orbitals brings, so the crystal may be unstable against one.", "The values with spin–orbit coupling rest on a further run, with no atom moved. All the others leave it out. In our tests on six compounds, our DFT code and VASP differed by 0.01 eV per atom on average in the coupling's effect on the formation energy.", "The hull is built from a list of measured and predicted phases of these elements, in the same method. Most of those were relaxed by a learned potential and then loosely by DFT, which in a few left the potential's cell as it was.", "In our tests the cohesive energies of 22 transition metals missed by 0.4 eV per atom on average, and a compound carries its elements' errors in proportion.", "The states at the Fermi level are averaged over about 0.1 eV.", "A label such as Ca1 counts that element's sites, in the structure's order.", "The formation energy is relative to fcc Ca, fcc Pt and diamond Si.", "Our list of phases has no other structure of this formula, so none was compared."], "values": {"formation_energy_eV_per_atom": -1.027, "energy_above_hull_meV_per_atom": 18, "cohesive_energy_eV_per_atom": 5.36, "band_gap_eV": 0.0, "states_at_fermi_level_per_eV_per_atom": 0.38, "unenhanced_sommerfeld_coefficient_mJ_per_K2_per_mol_of_atoms": 0.89, "density_g_per_cm3": 7.97, "volume_Å3_per_atom": 19.18, "magnetic_order": "none", "formation_energy_with_spin_orbit_eV_per_atom": -1.009, "band_gap_with_spin_orbit_eV": 0.0, "states_at_fermi_level_with_spin_orbit_per_eV_per_atom": 0.38, "dimensions_of_bonding": 3, "is_polar": false, "nearest_neighbours_Å": {"Si–Si": 2.33, "Pt–Si": 2.36, "Ca–Si": 3.12, "Ca–Pt": 3.17}, "neighbours": {"Ca1": "4 Pt at 3.17 Å and 8 Si at 3.19 Å", "Ca2": "6 Si (2 at 3.12 and 4 at 3.23 Å) and 8 Pt (4 at 3.17, 2 at 3.22 and 2 at 3.37 Å) [1 more Si at 3.81 Å]", "Pt1": "4 Si (2 at 2.44 and 2 at 2.48 Å), 4 Pt at 2.97 Å and 4 Ca (2 at 3.22 and 2 at 3.37 Å)", "Pt2": "3 Si (1 at 2.36 and 2 at 2.39 Å) and 6 Ca at 3.17 Å", "Si1": "1 Si at 2.33 Å, 2 Pt at 2.39 Å and 6 Ca (2 at 3.12 and 4 at 3.19 Å)", "Si2": "5 Pt (1 at 2.36, 2 at 2.44 and 2 at 2.48 Å) and 4 Ca at 3.23 Å [1 more Ca at 3.81 Å]"}, "lowest_mixture_of_other_formulas": [{"formula": "CaPtSi", "space_group": "P2_13", "share_of_atoms": 0.545, "formation_energy_eV_per_atom": -1.071, "structure_is_from": "the Materials Project"}, {"formula": "CaPt2Si2", "space_group": "P4/nmm", "share_of_atoms": 0.455, "formation_energy_eV_per_atom": -1.013, "structure_is_by_analogy": true}], "energy_above_that_mixture_meV_per_atom": 18}, "structure": {"cell": {"a": 4.152, "b": 4.245, "c": 23.941}, "sites": [["Ca", "2a", 0, 0, 0], ["Ca", "4j", 0.5, 0, 0.144], ["Pt", "4i", 0, 0, 0.2467], ["Pt", "4j", 0.5, 0, 0.4018], ["Si", "4i", 0, 0, 0.4512], ["Si", "4j", 0.5, 0, 0.3033]], "relaxed_in": "r²SCAN", "before_relaxation": {"source": "a calculated one from the Alexandria database", "space_group": "Immm", "cell": {"a": 4.167, "b": 4.254, "c": 24.155}, "sites": [["Ca", "2a", 0, 0, 0], ["Ca", "4j", 0.5, 0, 0.1439], ["Pt", "4i", 0, 0, 0.2463], ["Pt", "4j", 0.5, 0, 0.4021], ["Si", "4i", 0, 0, 0.4517], ["Si", "4j", 0.5, 0, 0.3039]]}}, "notes_on_the_results": {"notes": ["The relaxed crystal is itself among the listed phases, one from Alexandria.", "No lower state came from starting with parallel or opposed spins."]}, "run_times": {"relaxation_and_ground_state": ["The learned potential PET-MAD, first guess at the structure, which DFT may not use (11 atoms): 14 s on 4 vCPUs (Intel Xeon).", "Our DFT code, r²SCAN single point, 7 runs (11 atoms): from 10 s (144 k-points, light settings) to 27 s (144 k-points, spin-polarised, light settings) on 4 vCPUs (AMD EPYC), summing to 2.1 min.", "Our DFT code, r²SCAN single point, 5 runs: from 9 s (11 atoms, 480 k-points) to 22 s (22 atoms, 100 k-points, spin-polarised, light settings) on 16 vCPUs (AMD EPYC), summing to 88 s.", "Our DFT code, r²SCAN relaxation (11 atoms, 200 k-points, 5 steps): 12 s on 16 vCPUs (AMD EPYC).", "Our DFT code, r²SCAN single point with band energies (11 atoms, 200 k-points, bands at 186 k-points): 16 s on 16 vCPUs (AMD EPYC).", "Our DFT code, r²SCAN single point with density of states (11 atoms, 147 k-points, 1,176-point k-mesh for the density of states): 20 s on 16 vCPUs (AMD EPYC).", "Our DFT code, r²SCAN+SOC single point with density of states (11 atoms, 147 k-points, 1,176-point k-mesh for the density of states): 47 s on 16 vCPUs (AMD EPYC).", "Together these used 58 vCPU-minutes."]}}